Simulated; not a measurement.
{"series": "HfO2 with 2 X on cation sites and 2 anion vacancies, in a cell of 32 formula units, as a (111) film at 0% strain", "what_changes": "the element X", "about": "These values are gathered from the members' own records, and the series may have further members that aren't given here. A pair of members is compared in the methods that have both. The methods disagree on it if two put it in opposite orders, each by more than any stated margin, and it's otherwise too close to tell if one is within that margin. Signs are counted likewise. A percentage is null where the mean size is within the margin. Agreement between methods doesn't show that they're right.", "quantities": [{"quantity": "the monoclinic (P2₁/c) phase's energy over that of the polar phase in the film's named orientation, in meV per formula unit", "methods_and_checks": ["DFT, from structures that the learned potential PET-MAD proposed. Each semilocal functional has its own relaxations, and any other method is a single point on those of r²SCAN+rVV10. A film is a bulk cell, strained from its own composition's stress-free polar phase. This phase takes its lowest orientation on that plane in r²SCAN+rVV10, while the polar one that it's set against isn't turned. The other methods mostly keep that orientation, which needn't be their lowest. The nearest checks against measurements follow, for r²SCAN+rVV10. The tetragonal phase's energy over the monoclinic's at 0 K, against the heats of that change in hot HfO2 and ZrO2: 28% too high on 2 values (mark 30%); the change is 98% off. This missed our marks. Whether the dopants with which one lab found a high remanent polarisation (Y, La, Sr, Ba, Nd, Sm and Er) favour polar over monoclinic HfO2, at 6.25%, more than those with a low one (Al, Ga, In, Mg, Co and Ni): 42 of 42 pairs go the right way. This met our marks. The order within either group wasn't tested. Which way HfO2's phases move with more Y, Sr, Ba, Mg or Ce, against experiment: 5 of 6 go the right way. This met our marks. The wrong one is Mg's."]}, {"quantity": "the tetragonal (P4₂/nmc) phase's energy over that of the polar phase in the film's named orientation, in meV per formula unit", "methods_and_checks": ["DFT, from structures that the learned potential PET-MAD proposed. Each semilocal functional has its own relaxations, and any other method is a single point on those of r²SCAN+rVV10. A film is a bulk cell, strained from its own composition's stress-free polar phase. This phase takes its lowest orientation on that plane in r²SCAN+rVV10, while the polar one that it's set against isn't turned. The other methods mostly keep that orientation, which needn't be their lowest. The nearest checks against measurements follow, for r²SCAN+rVV10. The tetragonal phase's energy over the monoclinic's at 0 K, against the heats of that change in hot HfO2 and ZrO2: 28% too high on 2 values (mark 30%); the change is 98% off. This missed our marks. Whether the dopants with which one lab found a high remanent polarisation (Y, La, Sr, Ba, Nd, Sm and Er) favour polar over monoclinic HfO2, at 6.25%, more than those with a low one (Al, Ga, In, Mg, Co and Ni): 42 of 42 pairs go the right way. This met our marks. The order within either group wasn't tested. Which way HfO2's phases move with more Y, Sr, Ba, Mg or Ce, against experiment: 5 of 6 go the right way. This met our marks. The wrong one is Mg's."], "members": [{"member": "Sr", "note": "Its own record lists a doubt. The cell that is listed as tetragonal is so only on average. It has distorted with the cell's own period, and only 31% of the Hf and Zr that could have eight bonds keep them. An undistorted tetragonal phase would lie higher. In r²SCAN, the tetragonal phase distorted past our own limits for counting it as that phase. In PBEsol, the tetragonal phase distorted past our own limits for counting it as that phase.", "LDA": -21.8, "HSE06": -20.8}, {"member": "Mg", "note": "Its own record lists a doubt. The cell that is listed as tetragonal is so only on average. It has distorted with the cell's own period, and only 62% of the Hf and Zr that could have eight bonds keep them. An undistorted tetragonal phase would lie higher.", "r²SCAN": 21.7, "PBEsol": 15.3, "LDA": 6.1, "HSE06": 17.1}, {"member": "Ca", "note": "Its own record lists a doubt. The cell that is listed as tetragonal is so only on average. It has distorted with the cell's own period, and only 31% of the Hf and Zr that could have eight bonds keep them. An undistorted tetragonal phase would lie higher.", "r²SCAN": -8.7, "PBEsol": -10.9, "LDA": -16.0, "HSE06": -15.3}, {"member": "Ba", "note": "Its own record lists a doubt. The cell that is listed as tetragonal is so only on average. It has distorted with the cell's own period, and only 36% of the Hf and Zr that could have eight bonds keep them. An undistorted tetragonal phase would lie higher.", "r²SCAN": 7.5, "PBEsol": 1.6, "LDA": -1.4, "HSE06": -2.8}]}, {"quantity": "the best-oriented polar phase's energy over that of the polar phase in the film's named orientation, in meV per formula unit", "methods_and_checks": ["DFT, from structures that the learned potential PET-MAD proposed. Each semilocal functional has its own relaxations, and any other method is a single point on those of r²SCAN+rVV10. A film is a bulk cell, strained from its own composition's stress-free polar phase. This phase takes its lowest orientation on that plane in r²SCAN+rVV10, while the polar one that it's set against isn't turned. The other methods mostly keep that orientation, which needn't be their lowest. The nearest checks against measurements follow, for r²SCAN+rVV10. The tetragonal phase's energy over the monoclinic's at 0 K, against the heats of that change in hot HfO2 and ZrO2: 28% too high on 2 values (mark 30%); the change is 98% off. This missed our marks. Whether the dopants with which one lab found a high remanent polarisation (Y, La, Sr, Ba, Nd, Sm and Er) favour polar over monoclinic HfO2, at 6.25%, more than those with a low one (Al, Ga, In, Mg, Co and Ni): 42 of 42 pairs go the right way. This met our marks. The order within either group wasn't tested. Which way HfO2's phases move with more Y, Sr, Ba, Mg or Ce, against experiment: 5 of 6 go the right way. This met our marks. The wrong one is Mg's."], "members": [{"member": "Sr", "r²SCAN+rVV10": 0.0, "r²SCAN": 0.0, "PBEsol": 0.0, "LDA": 0.0, "HSE06": 0.0}, {"member": "Mg", "r²SCAN+rVV10": 0.0, "r²SCAN": 0.0, "PBEsol": 0.0, "LDA": 0.0, "HSE06": 0.0}, {"member": "Ca", "r²SCAN+rVV10": 0.0, "r²SCAN": 0.0, "PBEsol": 0.0, "LDA": 0.0, "HSE06": 0.0}, {"member": "Ba", "r²SCAN+rVV10": 0.0, "r²SCAN": 0.0, "PBEsol": 0.0, "LDA": 0.0, "HSE06": 0.0}], "agreement": {"margin": 2.0, "all methods": {"on_each_member's_sign": {"agree": 0, "disagree": 0, "too_close_to_tell": 4}, "on_each_pair's_order": {"agree": 0, "disagree": 0, "too_close_to_tell": 6}}, "r²SCAN against r²SCAN+rVV10": {"on_each_member's_sign": {"agree": 0, "disagree": 0, "too_close_to_tell": 4}, "on_each_pair's_order": {"agree": 0, "disagree": 0, "too_close_to_tell": 6}, "mean_difference": 0.0, "mean_absolute_difference_as_percent_of_the_mean_size": null, "mean_absolute_difference_in_changes_between_members_as_percent_of_their_mean_size": null}, "PBEsol against r²SCAN+rVV10": {"on_each_member's_sign": {"agree": 0, "disagree": 0, "too_close_to_tell": 4}, "on_each_pair's_order": {"agree": 0, "disagree": 0, "too_close_to_tell": 6}, "mean_difference": 0.0, "mean_absolute_difference_as_percent_of_the_mean_size": null, "mean_absolute_difference_in_changes_between_members_as_percent_of_their_mean_size": null}, "LDA against r²SCAN+rVV10": {"on_each_member's_sign": {"agree": 0, "disagree": 0, "too_close_to_tell": 4}, "on_each_pair's_order": {"agree": 0, "disagree": 0, "too_close_to_tell": 6}, "mean_difference": 0.0, "mean_absolute_difference_as_percent_of_the_mean_size": null, "mean_absolute_difference_in_changes_between_members_as_percent_of_their_mean_size": null}, "HSE06 against r²SCAN+rVV10": {"on_each_member's_sign": {"agree": 0, "disagree": 0, "too_close_to_tell": 4}, "on_each_pair's_order": {"agree": 0, "disagree": 0, "too_close_to_tell": 6}, "mean_difference": 0.0, "mean_absolute_difference_as_percent_of_the_mean_size": null, "mean_absolute_difference_in_changes_between_members_as_percent_of_their_mean_size": null}}}, {"quantity": "the polar phase's gap, in eV", "methods_and_checks": ["DFT, from structures that the learned potential PET-MAD proposed. Each semilocal functional has its own relaxations, and any other method is a single point on those of r²SCAN+rVV10. A film is a bulk cell, strained from its own composition's stress-free polar phase. The gap counts a defect's level. The nearest checks against measurements follow. The HSE06 gap, against a film of Hf0.5Zr0.5O2: 6% too high on 1 value (mark 10%). This met our marks."], "members": [{"member": "Sr", "r²SCAN+rVV10": 4.08, "r²SCAN": 4.14, "PBEsol": 3.6, "LDA": 3.56, "HSE06": 5.19}, {"member": "Mg", "r²SCAN+rVV10": 4.31, "r²SCAN": 4.37, "PBEsol": 3.85, "LDA": 3.83, "HSE06": 5.45}, {"member": "Ca", "r²SCAN+rVV10": 4.0, "r²SCAN": 4.09, "PBEsol": 3.6, "LDA": 3.55, "HSE06": 5.16}, {"member": "Ba", "r²SCAN+rVV10": 4.37, "r²SCAN": 4.41, "PBEsol": 3.81, "LDA": 3.78, "HSE06": 5.44}], "agreement": {"margin": 0.03, "all methods": {"on_each_member's_sign": {"agree": 4, "disagree": 0}, "on_each_pair's_order": {"agree": 4, "disagree": 1, "too_close_to_tell": 1}}, "r²SCAN against r²SCAN+rVV10": {"on_each_member's_sign": {"agree": 4, "disagree": 0}, "on_each_pair's_order": {"agree": 6, "disagree": 0}, "mean_difference": 0.0625, "mean_absolute_difference_as_percent_of_the_mean_size": 1.5, "mean_absolute_difference_in_changes_between_members_as_percent_of_their_mean_size": 11.2}, "PBEsol against r²SCAN+rVV10": {"on_each_member's_sign": {"agree": 4, "disagree": 0}, "on_each_pair's_order": {"agree": 4, "disagree": 1, "too_close_to_tell": 1}, "mean_difference": -0.475, "mean_absolute_difference_as_percent_of_the_mean_size": 11.3, "mean_absolute_difference_in_changes_between_members_as_percent_of_their_mean_size": 37.3}, "LDA against r²SCAN+rVV10": {"on_each_member's_sign": {"agree": 4, "disagree": 0}, "on_each_pair's_order": {"agree": 4, "disagree": 1, "too_close_to_tell": 1}, "mean_difference": -0.51, "mean_absolute_difference_as_percent_of_the_mean_size": 12.2, "mean_absolute_difference_in_changes_between_members_as_percent_of_their_mean_size": 34.3}, "HSE06 against r²SCAN+rVV10": {"on_each_member's_sign": {"agree": 4, "disagree": 0}, "on_each_pair's_order": {"agree": 4, "disagree": 0, "too_close_to_tell": 2}, "mean_difference": 1.12, "mean_absolute_difference_as_percent_of_the_mean_size": 26.7, "mean_absolute_difference_in_changes_between_members_as_percent_of_their_mean_size": 22.4}}}, {"quantity": "the barrier to uniform reversal by the tetragonal structure, in meV per formula unit", "methods_and_checks": ["DFT, from structures that the learned potential PET-MAD proposed. Each semilocal functional has its own relaxations, and any other method is a single point on those of r²SCAN+rVV10. A film is a bulk cell, strained from its own composition's stress-free polar phase. A barrier is its top over the starting state, so it leaves out the larger climb from any lower structure on the way. Barriers have no measured values. The nearest checks against measurements follow, for r²SCAN+rVV10. The steepest slope of a uniform reversal's energy against its polarisation, on the route where it's least, against the coercive fields along c of (111) HfO2 films with Ce, Y or Zr: 7.7 times as large on 5 values (mark 50%). This missed our marks. Films switch by nuclei and moving walls."], "members": [{"member": "Sr", "r²SCAN+rVV10": 75.7, "r²SCAN": 72.6, "PBEsol": 67.3, "LDA": 67.8, "HSE06": 67.7}, {"member": "Mg", "r²SCAN+rVV10": 47.3, "r²SCAN": 47.0, "PBEsol": 44.4, "LDA": 42.7, "HSE06": 45.3}, {"member": "Ca", "r²SCAN+rVV10": 58.3, "r²SCAN": 54.9, "PBEsol": 52.1, "LDA": 54.4, "HSE06": 50.4}, {"member": "Ba", "note": "No value, as the reversed state relaxed to a structure nearer to the tetragonal phase."}], "agreement": {"margin": 2.0, "all methods": {"on_each_member's_sign": {"agree": 3, "disagree": 0}, "on_each_pair's_order": {"agree": 3, "disagree": 0}}, "r²SCAN against r²SCAN+rVV10": {"on_each_member's_sign": {"agree": 3, "disagree": 0}, "on_each_pair's_order": {"agree": 3, "disagree": 0}, "mean_difference": -2.27, "mean_absolute_difference_as_percent_of_the_mean_size": 3.8, "mean_absolute_difference_in_changes_between_members_as_percent_of_their_mean_size": 10.9}, "PBEsol against r²SCAN+rVV10": {"on_each_member's_sign": {"agree": 3, "disagree": 0}, "on_each_pair's_order": {"agree": 3, "disagree": 0}, "mean_difference": -5.83, "mean_absolute_difference_as_percent_of_the_mean_size": 9.7, "mean_absolute_difference_in_changes_between_members_as_percent_of_their_mean_size": 19.4}, "LDA against r²SCAN+rVV10": {"on_each_member's_sign": {"agree": 3, "disagree": 0}, "on_each_pair's_order": {"agree": 3, "disagree": 0}, "mean_difference": -5.47, "mean_absolute_difference_as_percent_of_the_mean_size": 9.0, "mean_absolute_difference_in_changes_between_members_as_percent_of_their_mean_size": 14.1}, "HSE06 against r²SCAN+rVV10": {"on_each_member's_sign": {"agree": 3, "disagree": 0}, "on_each_pair's_order": {"agree": 3, "disagree": 0}, "mean_difference": -5.97, "mean_absolute_difference_as_percent_of_the_mean_size": 9.9, "mean_absolute_difference_in_changes_between_members_as_percent_of_their_mean_size": 21.1}}}, {"quantity": "the barrier to uniform reversal across the cation planes, in meV per formula unit", "methods_and_checks": ["DFT, from structures that the learned potential PET-MAD proposed. Each semilocal functional has its own relaxations, and any other method is a single point on those of r²SCAN+rVV10. A film is a bulk cell, strained from its own composition's stress-free polar phase. A barrier is its top over the starting state, so it leaves out the larger climb from any lower structure on the way. Barriers have no measured values. The nearest checks against measurements follow, for r²SCAN+rVV10. The steepest slope of a uniform reversal's energy against its polarisation, on the route where it's least, against the coercive fields along c of (111) HfO2 films with Ce, Y or Zr: 7.7 times as large on 5 values (mark 50%). This missed our marks. Films switch by nuclei and moving walls."], "members": [{"member": "Sr", "r²SCAN+rVV10": 145.3, "r²SCAN": 153.7, "PBEsol": 144.6, "LDA": 145.0, "HSE06": 164.8}, {"member": "Mg", "r²SCAN+rVV10": 172.3, "r²SCAN": 180.9, "PBEsol": 169.4, "LDA": 169.7, "HSE06": 192.6}, {"member": "Ca", "r²SCAN+rVV10": 157.1, "r²SCAN": 165.7, "PBEsol": 156.1, "LDA": 157.2, "HSE06": 178.0}, {"member": "Ba", "r²SCAN+rVV10": 138.2, "r²SCAN": 146.9, "PBEsol": 137.0, "LDA": 136.5, "HSE06": 157.8}], "agreement": {"margin": 2.0, "all methods": {"on_each_member's_sign": {"agree": 4, "disagree": 0}, "on_each_pair's_order": {"agree": 6, "disagree": 0}}, "r²SCAN against r²SCAN+rVV10": {"on_each_member's_sign": {"agree": 4, "disagree": 0}, "on_each_pair's_order": {"agree": 6, "disagree": 0}, "mean_difference": 8.57, "mean_absolute_difference_as_percent_of_the_mean_size": 5.6, "mean_absolute_difference_in_changes_between_members_as_percent_of_their_mean_size": 0.8}, "PBEsol against r²SCAN+rVV10": {"on_each_member's_sign": {"agree": 4, "disagree": 0}, "on_each_pair's_order": {"agree": 6, "disagree": 0}, "mean_difference": -1.45, "mean_absolute_difference_as_percent_of_the_mean_size": 0.9, "mean_absolute_difference_in_changes_between_members_as_percent_of_their_mean_size": 6.0}, "LDA against r²SCAN+rVV10": {"on_each_member's_sign": {"agree": 4, "disagree": 0}, "on_each_pair's_order": {"agree": 6, "disagree": 0}, "mean_difference": -1.13, "mean_absolute_difference_as_percent_of_the_mean_size": 0.8, "mean_absolute_difference_in_changes_between_members_as_percent_of_their_mean_size": 8.3}, "HSE06 against r²SCAN+rVV10": {"on_each_member's_sign": {"agree": 4, "disagree": 0}, "on_each_pair's_order": {"agree": 6, "disagree": 0}, "mean_difference": 20.1, "mean_absolute_difference_as_percent_of_the_mean_size": 13.1, "mean_absolute_difference_in_changes_between_members_as_percent_of_their_mean_size": 4.3}}}, {"quantity": "the barrier on the lowest free path found, in meV per formula unit", "methods_and_checks": ["DFT, from structures that the learned potential PET-MAD proposed. Each semilocal functional has its own relaxations, and any other method is a single point on those of r²SCAN+rVV10. A film is a bulk cell, strained from its own composition's stress-free polar phase. A barrier is its top over the starting state, so it leaves out the larger climb from any lower structure on the way. On a free path the rows of atoms needn't reverse in step, so its barrier depends on the cell's size. The main method is r²SCAN+rVV10. The other methods have only the saddle that is highest in the main one. Barriers have no measured values. The nearest checks against measurements follow, for r²SCAN+rVV10. The steepest slope of a uniform reversal's energy against its polarisation, on the route where it's least, against the coercive fields along c of (111) HfO2 films with Ce, Y or Zr: 7.7 times as large on 5 values (mark 50%). This missed our marks. Films switch by nuclei and moving walls."], "members": [{"member": "Sr", "r²SCAN+rVV10": 24.3, "r²SCAN": 29.5, "PBEsol": 26.3, "LDA": 24.6, "HSE06": 32.6}, {"member": "Mg", "r²SCAN+rVV10": 38.7, "r²SCAN": 39.5, "PBEsol": 36.2, "LDA": 33.8, "HSE06": 36.6}, {"member": "Ca", "r²SCAN+rVV10": 28.0, "r²SCAN": 32.9, "PBEsol": 29.2, "LDA": 27.7, "HSE06": 36.2}, {"member": "Ba", "note": "Not every route had a reversed state to search towards.", "r²SCAN+rVV10": 25.0, "r²SCAN": 29.9, "PBEsol": 26.1, "LDA": 24.5, "HSE06": 31.3}], "agreement": {"margin": 2.0, "all methods": {"on_each_member's_sign": {"agree": 4, "disagree": 0}, "on_each_pair's_order": {"agree": 4, "disagree": 0, "too_close_to_tell": 2}}, "r²SCAN against r²SCAN+rVV10": {"on_each_member's_sign": {"agree": 4, "disagree": 0}, "on_each_pair's_order": {"agree": 5, "disagree": 0, "too_close_to_tell": 1}, "mean_difference": 3.95, "mean_absolute_difference_as_percent_of_the_mean_size": 13.6, "mean_absolute_difference_in_changes_between_members_as_percent_of_their_mean_size": 28.6}, "PBEsol against r²SCAN+rVV10": {"on_each_member's_sign": {"agree": 4, "disagree": 0}, "on_each_pair's_order": {"agree": 5, "disagree": 0, "too_close_to_tell": 1}, "mean_difference": 0.45, "mean_absolute_difference_as_percent_of_the_mean_size": 5.9, "mean_absolute_difference_in_changes_between_members_as_percent_of_their_mean_size": 29.4}, "LDA against r²SCAN+rVV10": {"on_each_member's_sign": {"agree": 4, "disagree": 0}, "on_each_pair's_order": {"agree": 5, "disagree": 0, "too_close_to_tell": 1}, "mean_difference": -1.35, "mean_absolute_difference_as_percent_of_the_mean_size": 5.2, "mean_absolute_difference_in_changes_between_members_as_percent_of_their_mean_size": 34.2}, "HSE06 against r²SCAN+rVV10": {"on_each_member's_sign": {"agree": 4, "disagree": 0}, "on_each_pair's_order": {"agree": 4, "disagree": 0, "too_close_to_tell": 2}, "mean_difference": 5.18, "mean_absolute_difference_as_percent_of_the_mean_size": 21.5, "mean_absolute_difference_in_changes_between_members_as_percent_of_their_mean_size": 71.6}}}, {"quantity": "the polarisation that reverses by the tetragonal structure, in μC/cm²", "methods_and_checks": ["DFT, from structures that the learned potential PET-MAD proposed. Each semilocal functional has its own relaxations, and any other method is a single point on those of r²SCAN+rVV10. A film is a bulk cell, strained from its own composition's stress-free polar phase. The nearest checks against measurements follow, for r²SCAN+rVV10. The polarisation by the tetragonal route, against spontaneous ones inferred from Y-doped HfO2 films: 12% off on 3 values (mark 20%). This met our marks. That polarisation, against √3 times the remanent one of (111) HfO2 films with Ce, Y or Zr: 2.1 times as large on 5 values (mark 20%); the changes are 46% off; 2 of 2 go the right way. This missed our marks. A remanent value counts only the part of a film that is polar and switches."], "members": [{"member": "Sr", "r²SCAN+rVV10": 41.5, "r²SCAN": 40.1, "PBEsol": 42.2, "LDA": 43.8}, {"member": "Mg", "r²SCAN+rVV10": 46.4, "r²SCAN": 45.2, "PBEsol": 46.9, "LDA": 48.8}, {"member": "Ca", "r²SCAN+rVV10": 44.7, "r²SCAN": 43.4, "PBEsol": 45.2, "LDA": 47.3}, {"member": "Ba", "note": "No value, as the reversed state relaxed to a structure nearer to the tetragonal phase."}], "agreement": {"margin": 0.3, "all methods": {"on_each_member's_sign": {"agree": 3, "disagree": 0}, "on_each_pair's_order": {"agree": 3, "disagree": 0}}, "r²SCAN against r²SCAN+rVV10": {"on_each_member's_sign": {"agree": 3, "disagree": 0}, "on_each_pair's_order": {"agree": 3, "disagree": 0}, "mean_difference": -1.3, "mean_absolute_difference_as_percent_of_the_mean_size": 2.9, "mean_absolute_difference_in_changes_between_members_as_percent_of_their_mean_size": 4.1}, "PBEsol against r²SCAN+rVV10": {"on_each_member's_sign": {"agree": 3, "disagree": 0}, "on_each_pair's_order": {"agree": 3, "disagree": 0}, "mean_difference": 0.567, "mean_absolute_difference_as_percent_of_the_mean_size": 1.3, "mean_absolute_difference_in_changes_between_members_as_percent_of_their_mean_size": 4.1}, "LDA against r²SCAN+rVV10": {"on_each_member's_sign": {"agree": 3, "disagree": 0}, "on_each_pair's_order": {"agree": 3, "disagree": 0}, "mean_difference": 2.43, "mean_absolute_difference_as_percent_of_the_mean_size": 5.5, "mean_absolute_difference_in_changes_between_members_as_percent_of_their_mean_size": 6.1}}}, {"quantity": "the polarisation that reverses across the cation planes, in μC/cm²", "methods_and_checks": ["DFT, from structures that the learned potential PET-MAD proposed. Each semilocal functional has its own relaxations, and any other method is a single point on those of r²SCAN+rVV10. A film is a bulk cell, strained from its own composition's stress-free polar phase. The nearest checks against measurements follow, for r²SCAN+rVV10. The polarisation by the tetragonal route, against spontaneous ones inferred from Y-doped HfO2 films: 12% off on 3 values (mark 20%). This met our marks. That polarisation, against √3 times the remanent one of (111) HfO2 films with Ce, Y or Zr: 2.1 times as large on 5 values (mark 20%); the changes are 46% off; 2 of 2 go the right way. This missed our marks. A remanent value counts only the part of a film that is polar and switches."], "members": [{"member": "Sr", "r²SCAN+rVV10": 63.2, "r²SCAN": 64.5, "PBEsol": 63.3, "LDA": 63.0}, {"member": "Mg", "r²SCAN+rVV10": 69.3, "r²SCAN": 69.9, "PBEsol": 68.9, "LDA": 69.1}, {"member": "Ca", "r²SCAN+rVV10": 64.8, "r²SCAN": 65.6, "PBEsol": 64.5, "LDA": 64.4}, {"member": "Ba", "r²SCAN+rVV10": 61.2, "r²SCAN": 62.9, "PBEsol": 61.6, "LDA": 61.0}], "agreement": {"margin": 0.3, "all methods": {"on_each_member's_sign": {"agree": 4, "disagree": 0}, "on_each_pair's_order": {"agree": 6, "disagree": 0}}, "r²SCAN against r²SCAN+rVV10": {"on_each_member's_sign": {"agree": 4, "disagree": 0}, "on_each_pair's_order": {"agree": 6, "disagree": 0}, "mean_difference": 1.1, "mean_absolute_difference_as_percent_of_the_mean_size": 1.7, "mean_absolute_difference_in_changes_between_members_as_percent_of_their_mean_size": 14.7}, "PBEsol against r²SCAN+rVV10": {"on_each_member's_sign": {"agree": 4, "disagree": 0}, "on_each_pair's_order": {"agree": 6, "disagree": 0}, "mean_difference": -0.05, "mean_absolute_difference_as_percent_of_the_mean_size": 0.5, "mean_absolute_difference_in_changes_between_members_as_percent_of_their_mean_size": 10.8}, "LDA against r²SCAN+rVV10": {"on_each_member's_sign": {"agree": 4, "disagree": 0}, "on_each_pair's_order": {"agree": 6, "disagree": 0}, "mean_difference": -0.25, "mean_absolute_difference_as_percent_of_the_mean_size": 0.4, "mean_absolute_difference_in_changes_between_members_as_percent_of_their_mean_size": 2.3}}}]}